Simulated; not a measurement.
{"material": "Fm-3m ScAs(100) on P-6m2 NbN(10-10)", "family": "joints between two conductors", "design": {"substrate": "NbN P-6m2", "film": "ScAs", "fit": 1}, "method": "One abrupt interface between two stoichiometric slabs in vacuum, at 0 K, with the film strained to the substrate. Indices are on the axes of each space group's standard setting. Each crystal was relaxed beforehand in r²SCAN+rVV10 in VASP. The learned potential PET-MAD ranked its faces and endings, and with D3 chose the arrangement, and but for magnetic metals and some other magnets set the film's thinning and inner displacements and each slab's far face, which DFT holds as they are. r²SCAN+rVV10 in our DFT code (PAW, 480 eV, dipole correction) relaxed up to 6 Å on each side of the interface, and the same atoms of each slab alone, for up to three pairs of endings. The values are those of the pair with the highest work of separation less the cost of its two cuts, which is the potential's less what the bare slabs gain in DFT.", "check_against_measurements": {"summary": "The works were compared with published values for 30 pairs. The 6 pairs of solid elements, whose values rest on estimated surface energies, were 0.27 J/m² off (root mean square), but the 24 of a metal on a carbide, nitride or boride, mostly measured as liquid drops and then raised by 28% (the median by which the solid metals' calculated surface energies exceed their liquids' measured surface tensions), were 1.3 J/m² too high on average, and their differences hardly beat predicting none (1.15 against 1.26 J/m²). The work functions of 41 faces, nearly all of elements, were 0.31 eV off, and 0.11 eV too low on average. Works between other compounds, and the distance, are unchecked. About a fifth of the library was added after this comparison: most of its magnets, ordered alloys and semimetals, every crystal of over 24 atoms, and those with Pr, Nd or a noble gas.", "properties": {"work of separation": {"bar": "missed, with an error in a change of 1.18 J/m², against a bar of 0.45 and 1.44 for predicting no change", "least_change_taken_as_resolved": "1.45 J/m²"}, "contact potential": {"bar": "missed, with an error in a change of 0.41 eV, against a bar of 0.30 and 0.82 for predicting no change", "least_change_taken_as_resolved": "0.45 eV"}}}, "warnings": ["Nothing tests how far the two crystals would react in time, or whether this interface could be grown. Other faces, endings or oxygen contents can give very different values."], "caution": "Some of these results are doubtful; see the notes after them.", "substrate": {"formula": "NbN", "space_group": "P-6m2", "lattice_lengths_A": [2.948, 2.948, 2.873], "face": "(10-10)", "cells_in_the_ending": 1, "outer_planes_before_relaxing": "N, Nb at 0.9 Å, N at 2.6 Å", "on_the_relaxed_bare_face": "each element's outermost atom lies at a depth of 0.0 Å for N and 0.6 Å for Nb", "bare_work_function_eV": 5.6}, "film": {"formula": "ScAs", "space_group": "Fm-3m", "lattice_lengths_A": [5.47, 5.47, 5.47], "face": "(100)", "cells_in_the_ending": 1, "outer_planes_before_relaxing": "ScAs, ScAs at 2.7 Å", "on_the_relaxed_bare_face": "each element's outermost atom lies at a depth of 0.0 Å for As and 0.2 Å for Sc", "note": "The lattice lengths are the unstrained crystal's, and the bare levels the strained film's.", "bare_work_function_eV": 4.33}, "fit": "5 cells of ScAs(100) on 9 of NbN(10-10), with [031] along [0001], in 76.2 Å² and 140 atoms; the film is strained by +2.2% and −0.4% in the plane and −0.2% along its normal", "values": {"work_of_separation_J_per_m2": 1.02, "shortest_distance_across_A": 1.94, "contact_potential_eV": -1.27}, "standard_errors": {}, "definitions": {"work_of_separation_J_per_m2": "The energy to part the interface into two relaxed slabs, with the film still strained.", "shortest_distance_across_A": "The shortest distance between an atom of the substrate and one of the film.", "contact_potential_eV": "The film's work function less the substrate's, on the bare faces that join."}, "search": ["the learned potential PET-MAD, with D3's dispersion, relaxed 32 placings, and has a work of separation of 1.17 J/m² for this one", "NbN ends, before relaxing and in one cell of its face, in N, Nb at 0.9 Å, N at 2.6 Å", "ScAs ends, before relaxing and in one cell of its face, in ScAs, ScAs at 2.7 Å"], "other_endings": [], "bonding": "shortest distance across 1.94 Å (As–N, the film's atom first); contacts within 1.17 times their covalent radii and 0.7 Å of both atoms' shortest: As–N 1.3 per nm² at 1.94 Å, Sc–N 5.2 per nm² at 2.27–2.35 Å, As–Nb 5.2 per nm² at 3.13–3.25 Å, Sc–Nb 1.3 per nm² at 3.25 Å", "structure": {"cell_A": [[8.618, 0.0, 0.0], [0.0, 8.844, 0.0], [0.0, 0.0, 38.4]], "symbols": "Nb N Nb N Nb N Nb N Nb N Nb N Nb N Nb N Nb N Nb N Nb N Nb N Nb N Nb N Nb N Nb N Nb N Nb N Nb N Nb N Nb N Nb N Nb N Nb N Nb N Nb N Nb N Nb N Nb N Nb N Nb N Nb N Nb N Nb N Nb N Nb N Nb N Nb N Nb N Nb N Nb N Nb N Nb N Nb N Nb N Sc As Sc As Sc As Sc As Sc As Sc As Sc As Sc As Sc As Sc As Sc As Sc As Sc As Sc As Sc As Sc As Sc As Sc As Sc As Sc As Sc As Sc As Sc As Sc As Sc As", "substrate_atoms": 90, "positions_from_the_learned_potential_A": [[8.62, 2.95, 7.12], [1.43, 1.47, 7.96], [8.62, 1.47, 9.64], [1.43, 8.84, 10.5], [0.0, 2.95, 12.21], [1.44, 1.47, 13.06], [0.0, 1.47, 14.76], [1.43, 0.0, 15.6], [8.61, 0.02, 17.38], [1.4, 1.43, 17.99], [8.62, 5.89, 7.12], [1.43, 4.42, 7.96], [8.62, 4.42, 9.64], [1.43, 2.95, 10.5], [0.0, 5.9, 12.21], [1.44, 4.42, 13.06], [0.0, 4.43, 14.76], [1.45, 2.94, 15.59], [0.0, 2.95, 17.26], [1.47, 4.38, 18.01], [8.62, 8.84, 7.12], [1.43, 7.37, 7.96], [8.62, 7.37, 9.64], [1.43, 5.9, 10.5], [0.0, 8.84, 12.21], [1.44, 7.37, 13.06], [8.62, 7.37, 14.78], [1.43, 5.91, 15.62], [0.0, 5.88, 17.43], [1.47, 7.48, 18.08], [2.87, 2.95, 7.12], [4.31, 1.47, 7.96], [2.87, 1.47, 9.64], [4.31, 8.84, 10.5], [2.87, 2.95, 12.21], [4.31, 1.47, 13.06], [2.88, 1.48, 14.77], [4.32, 0.0, 15.62], [2.86, 0.03, 17.31], [4.39, 1.42, 18.1], [2.87, 5.89, 7.12], [4.31, 4.42, 7.96], [2.87, 4.42, 9.64], [4.31, 2.95, 10.5], [2.87, 5.9, 12.21], [4.31, 4.42, 13.06], [2.88, 4.42, 14.77], [4.31, 2.95, 15.65], [2.87, 2.94, 17.4], [4.21, 4.49, 18.07], [2.87, 8.84, 7.12], [4.31, 7.37, 7.96], [2.87, 7.37, 9.64], [4.31, 5.9, 10.5], [2.87, 8.84, 12.21], [4.31, 7.37, 13.06], [2.87, 7.37, 14.76], [4.3, 5.9, 15.61], [2.84, 5.9, 17.31], [4.3, 7.37, 18.02], [5.75, 2.95, 7.12], [7.18, 1.47, 7.96], [5.74, 1.47, 9.64], [7.18, 8.84, 10.5], [5.75, 2.95, 12.21], [7.18, 1.47, 13.06], [5.75, 1.47, 14.77], [7.18, 8.84, 15.62], [5.78, 0.01, 17.33], [7.18, 1.54, 17.99], [5.75, 5.89, 7.12], [7.18, 4.42, 7.96], [5.74, 4.42, 9.64], [7.18, 2.95, 10.5], [5.75, 5.9, 12.21], [7.18, 4.42, 13.06], [5.74, 4.42, 14.77], [7.17, 2.95, 15.58], [5.77, 2.96, 17.4], [7.23, 4.41, 17.99], [5.75, 8.84, 7.12], [7.18, 7.37, 7.96], [5.74, 7.37, 9.64], [7.18, 5.9, 10.5], [5.75, 8.84, 12.21], [7.18, 7.37, 13.06], [5.75, 7.37, 14.77], [7.18, 5.89, 15.61], [5.74, 5.86, 17.31], [7.11, 7.28, 18.09], [5.03, 1.28, 31.1], [4.17, 7.47, 31.28], [4.17, 7.47, 28.5], [5.03, 1.27, 28.47], [5.03, 1.27, 25.77], [4.17, 7.46, 25.77], [4.18, 7.46, 23.1], [5.02, 1.22, 23.03], [4.97, 1.36, 20.23], [4.18, 7.41, 19.97], [6.76, 6.59, 31.1], [5.9, 3.93, 31.28], [5.9, 3.93, 28.5], [6.76, 6.58, 28.47], [6.76, 6.58, 25.77], [5.89, 3.93, 25.77], [5.87, 3.9, 23.07], [6.72, 6.59, 23.02], [6.9, 6.7, 20.24], [5.87, 3.87, 20.46], [1.59, 8.35, 31.1], [0.73, 5.7, 31.28], [0.72, 5.7, 28.5], [1.58, 8.35, 28.47], [1.58, 8.35, 25.77], [0.72, 5.69, 25.77], [0.71, 5.73, 23.06], [1.63, 8.35, 23.01], [1.52, 8.33, 20.21], [0.69, 5.7, 20.44], [3.31, 4.82, 31.1], [2.45, 2.16, 31.28], [2.45, 2.16, 28.5], [3.31, 4.81, 28.47], [3.31, 4.81, 25.77], [2.45, 2.16, 25.77], [2.47, 2.18, 23.07], [3.31, 4.86, 23.0], [3.3, 4.64, 20.19], [2.42, 2.18, 20.45], [8.48, 3.05, 31.1], [7.62, 0.39, 31.28], [7.62, 0.39, 28.5], [8.48, 3.04, 28.47], [8.48, 3.04, 25.77], [7.62, 0.39, 25.77], [7.64, 0.37, 23.07], [8.48, 3.05, 23.05], [8.41, 3.09, 20.35], [7.67, 0.41, 20.45]], "relaxed_positions_A": [[8.62, 2.95, 7.12], [1.43, 1.47, 7.96], [8.62, 1.47, 9.64], [1.43, 8.84, 10.5], [0.0, 2.95, 12.21], [1.44, 1.47, 13.06], [0.0, 1.47, 14.75], [1.44, -0.0, 15.6], [8.62, 0.02, 17.37], [1.39, 1.44, 17.92], [8.62, 5.89, 7.12], [1.43, 4.42, 7.96], [8.62, 4.42, 9.64], [1.43, 2.95, 10.5], [0.0, 5.9, 12.21], [1.44, 4.42, 13.06], [-0.0, 4.43, 14.76], [1.44, 2.95, 15.58], [0.0, 2.95, 17.24], [1.47, 4.39, 17.96], [8.62, 8.84, 7.12], [1.43, 7.37, 7.96], [8.62, 7.37, 9.64], [1.43, 5.9, 10.5], [0.0, 8.84, 12.21], [1.44, 7.37, 13.06], [8.62, 7.37, 14.78], [1.43, 5.91, 15.62], [0.0, 5.89, 17.42], [1.47, 7.47, 18.06], [2.87, 2.95, 7.12], [4.31, 1.47, 7.96], [2.87, 1.47, 9.64], [4.31, 8.84, 10.5], [2.87, 2.95, 12.21], [4.31, 1.47, 13.06], [2.88, 1.48, 14.77], [4.32, 0.01, 15.62], [2.86, 0.03, 17.31], [4.39, 1.43, 18.08], [2.87, 5.89, 7.12], [4.31, 4.42, 7.96], [2.87, 4.42, 9.64], [4.31, 2.95, 10.5], [2.87, 5.9, 12.21], [4.31, 4.42, 13.06], [2.87, 4.42, 14.77], [4.31, 2.95, 15.66], [2.86, 2.95, 17.39], [4.21, 4.48, 18.06], [2.87, 8.84, 7.12], [4.31, 7.37, 7.96], [2.87, 7.37, 9.64], [4.31, 5.9, 10.5], [2.87, 8.84, 12.21], [4.31, 7.37, 13.06], [2.87, 7.37, 14.76], [4.3, 5.9, 15.61], [2.84, 5.9, 17.31], [4.3, 7.38, 17.97], [5.75, 2.95, 7.12], [7.18, 1.47, 7.96], [5.74, 1.47, 9.64], [7.18, 8.84, 10.5], [5.75, 2.95, 12.21], [7.18, 1.47, 13.06], [5.75, 1.48, 14.77], [7.18, 8.83, 15.62], [5.77, 0.01, 17.33], [7.19, 1.54, 17.91], [5.75, 5.89, 7.12], [7.18, 4.42, 7.96], [5.74, 4.42, 9.64], [7.18, 2.95, 10.5], [5.75, 5.9, 12.21], [7.18, 4.42, 13.06], [5.74, 4.42, 14.77], [7.18, 2.95, 15.58], [5.77, 2.95, 17.39], [7.24, 4.42, 17.93], [5.75, 8.84, 7.12], [7.18, 7.37, 7.96], [5.74, 7.37, 9.64], [7.18, 5.9, 10.5], [5.75, 8.84, 12.21], [7.18, 7.37, 13.06], [5.75, 7.37, 14.77], [7.18, 5.9, 15.62], [5.75, 5.86, 17.31], [7.11, 7.28, 18.07], [5.03, 1.26, 31.19], [4.17, 7.45, 31.36], [4.17, 7.45, 28.58], [5.03, 1.26, 28.56], [5.03, 1.26, 25.85], [4.17, 7.45, 25.85], [4.17, 7.45, 23.23], [5.03, 1.21, 23.09], [4.93, 1.37, 20.28], [4.18, 7.41, 19.9], [6.76, 6.57, 31.19], [5.9, 3.91, 31.36], [5.89, 3.91, 28.58], [6.75, 6.56, 28.56], [6.75, 6.56, 25.85], [5.89, 3.91, 25.85], [5.87, 3.91, 23.14], [6.71, 6.57, 23.09], [6.91, 6.68, 20.3], [5.88, 3.87, 20.47], [1.58, 8.34, 31.19], [0.72, 5.68, 31.36], [0.72, 5.68, 28.58], [1.58, 8.33, 28.56], [1.58, 8.33, 25.85], [0.72, 5.68, 25.85], [0.73, 5.7, 23.13], [1.63, 8.33, 23.07], [1.5, 8.26, 20.25], [0.69, 5.67, 20.47], [3.31, 4.8, 31.19], [2.45, 2.15, 31.36], [2.45, 2.14, 28.58], [3.31, 4.8, 28.56], [3.31, 4.8, 25.85], [2.45, 2.14, 25.85], [2.46, 2.15, 23.13], [3.31, 4.84, 23.08], [3.33, 4.63, 20.23], [2.41, 2.17, 20.47], [8.48, 3.03, 31.19], [7.62, 0.38, 31.36], [7.62, 0.38, 28.58], [8.48, 3.03, 28.56], [8.48, 3.03, 25.85], [7.62, 0.37, 25.85], [7.62, 0.35, 23.14], [8.48, 3.03, 23.15], [8.41, 3.06, 20.48], [7.66, 0.4, 20.45]], "largest_force_eV_per_A": 0.071}, "notes_on_the_results": {"warnings": ["ScAs has few states at its Fermi level, which its faces, strain or doping can therefore move, and it's calculated without spin–orbit coupling."]}, "run_times": ["structure search with the learned potential PET-MAD and D3 (140 atoms): 253 s on 16 vCPUs (AMD EPYC).", "r²SCAN+rVV10 relaxation of a slab in our DFT code, 3 runs (50 to 140 atoms): 42 to 453 s each on 16 vCPUs (Intel Xeon).", "r²SCAN+rVV10 single point of a slab in our DFT code (140 atoms): 730 s on 60 vCPUs (Intel Xeon).", "r²SCAN+rVV10 single point of a slab in our DFT code, 2 runs (50 to 90 atoms): 154 to 261 s each on 16 vCPUs (Intel Xeon)."]}